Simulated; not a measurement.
{"formula": "PtRh2Te6", "space_group": "P-31m", "property": "one free layer's structure and bands, and the energy to peel it off the crystal", "method": {"name": "r²SCAN+rVV10", "program": "dft", "known_error": "In our tests its exfoliation energies lay within the wide scatter of measurements for three crystals and 35% under the one measurement for a fourth, and of gapless layers only graphene has been compared, whose work function it put 0.3 eV too low."}, "notes": ["Energies are for each Å² that the layer has in the crystal.", "The layer's values leave out spin–orbit coupling.", "The shortest contact between the crystal's layers is Te–Te.", "The layer was relaxed with about 14 Å of vacuum between its images, keeping its symmetry, and wasn't tested for distortions or unstable vibrations. Its cell is converged to about 0.3% by its stress, with any steps made between relaxations in fixed cells.", "The space group and the ground state are the bulk crystal's, as are the sizes of the errors in the later notes, though their warnings about the method hold for the layer too."], "structure": {"free_layer": {"layer_group_in_its_standard_setting": "p-31m", "cell": {"a": 6.582, "b": 6.582, "gamma": 120.0}, "columns": ["element", "x", "y", "height_Å"], "atoms": [["Pt", 0.0, 0.0, 0.0], ["Rh", 0.3333, 0.6667, 0.0], ["Rh", 0.6667, 0.3333, 0.0], ["Te", 0.0, 0.3366, -1.499], ["Te", 0.3366, 0.0, -1.499], ["Te", 0.6634, 0.6634, -1.499], ["Te", 0.0, 0.6634, 1.499], ["Te", 0.3366, 0.3366, 1.499], ["Te", 0.6634, 0.0, 1.499]], "relaxed_in": "r²SCAN+rVV10"}, "bulk_crystal": {"cell": {"a": 6.893, "c": 5.322}, "sites": [["Pt", "1a", 0, 0, 0], ["Rh", "2c", "1/3", "2/3", 0], ["Te", "6k", 0.3383, 0, 0.2529]], "relaxed_in": "r²SCAN+rVV10", "starting_structure": "a calculated one from the Alexandria database"}}, "values": {"exfoliation_energy_meV_per_Å2": 42.9, "exfoliation_energy_meV_per_atom": 196, "layer_band_gap_eV": 0.0, "layer_states_at_fermi_level_per_eV_per_atom": 0.45, "layer_work_function_eV": 5.18, "layer_magnetic_order": "none", "layer_thickness_between_outermost_nuclei_Å": 3.0, "layer_strain_when_freed_percent": -4.5, "layer_spacing_in_the_crystal_Å": 5.32, "shortest_contact_between_layers_Å": 3.45}, "ground_state": {"method": "r²SCAN+rVV10", "program": "dft", "energy_above_hull_meV_per_atom": 12, "magnetic_order": "none"}, "run_times": {"this_property": ["r²SCAN+rVV10 single point, 10 runs (9 atoms): from 11 s to 37 s (both of those: 832 k-points) on 16 vCPUs (AMD EPYC), summing to 3.4 min.", "r²SCAN+rVV10 single point, 2 runs (9 atoms, cell with vacuum): 14 s (64 k-points) and 18 s (81 k-points) on 4 vCPUs (AMD EPYC).", "r²SCAN+rVV10 relaxation in a fixed cell, 6 runs (9 atoms, 64 k-points, cell with vacuum): from 9 s (4 steps) to 11 s (5 steps) on 16 vCPUs (AMD EPYC), summing to 59 s.", "r²SCAN+rVV10 single point with band energies (9 atoms, 81 k-points, bands at 50 k-points, cell with vacuum): 15 s on 16 vCPUs (AMD EPYC).", "Together these used 77 vCPU-minutes."]}}